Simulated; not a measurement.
{"material": "amorphous Si₀.₈Ga₀.₂O₁.₃₈N₀.₃₅ on 4H-SiC", "family": "amorphous insulators on GaN and silicon carbide", "design": {"channel": "4H-SiC", "host": "Si", "guest": "Ga", "share": 0.2, "nitrogen": 0.2}, "what": "one periodic stack of amorphous Si₀.₈Ga₀.₂O₁.₃₈N₀.₃₅ and 4H-SiC(0001), with two interfaces", "formula": "Ga8C120H24N16O64Si152", "method": "Quenched from the melt with the learned potential PET-MAD, and partly relaxed in r²SCAN with the channel's inner planes held. The barriers use this stack's line-up, HSE06 edges for the channel, and dielectric-dependent PBE0 edges for the vibrating glass. The channel is two mirrored halves, whose backs are capped with hydrogen and face each other across a gap.", "check_against_measurements": {"summary": "Barriers for holes were compared with 18 photoemission values from three groups, mostly of simple oxides on GaN. A change of insulator within one group's values was 0.63 eV off, against 1.03 eV for predicting no change, but among the metal oxides alone it was hardly better than predicting no change. Barriers for electrons failed the same check (1.6 eV off, no better than no change), and oxynitrides, the interface's own dipole and the other properties are unchecked.", "properties": {"barrier for holes": {"bar": "missed, with an error in a change of 0.63 eV, where 0.5 was allowed and predicting no change gives 1.03", "least_change_taken_as_resolved": "0.65 eV"}}, "failed": {"barrier for electrons": "an error in a change of 1.63 eV, against a bar of 0.50 and 1.60 for predicting no change"}}, "known_limit": "Against 12 measured cases on GaN and SiC, ten of this method's conduction edges were within about 0.8 eV, as often high as low. MgO's was about 3 eV too low, and that of an oxide of Al and Ti 1.5 eV too high. So a change in the barrier for electrons between insulators was no better than predicting none.", "caveats": ["By our own rule, a cell is partly crystallised if its cations' strongest Bragg peak is over half a perfect crystal's. Glassy ones have 0.15 to 0.4 of it, and some lie between.", "The hybrid's gaps of these glasses can miss those of real films by about 2 eV either way. Silica's is 9.9 eV against a measured 8.9 (Afanas'ev and Stesmans, 2000), and MgO's barriers on GaN are 2.3 eV for holes and 0.1 for electrons, against a measured 1.2 and 2.8 (Supardan and colleagues, 2019)."], "against_photoemission": "This very pair wasn't compared. In the check's SiO₂ on 4H-SiC, the insulator's conduction edge over the channel's valence edge is 0.13 eV above one group's measured value, and the barrier for holes is 0.88 eV above one group's measured value. Nitrogen moves the valence edge, and this design may miss by another amount.", "quench_ps": 13.8, "partly_crystallised": false, "strongest_bragg_peak_of_the_cations": 0.222, "barriers_ev": {"electrons": 1.816, "holes": 1.841}, "r2scan_gap_at_one_k_point_ev": 2.258, "largest_force_left_ev_angstrom": 0.061, "structure_from_learned_potential": {"lattice_angstrom": [[9.228, 5.328, 0.0], [-9.228, 5.328, 0.0], [0.0, 0.0, 46.796]], "sites_fractional": [["Si", 0.9977, 0.5, 0.5856], ["Si", 0.1681, 0.8333, 0.5849], ["Si", 0.9926, 0.0006, 0.5869], ["Si", 0.1681, 0.3348, 0.5835], ["Si", 0.3313, 0.6629, 0.5851], ["Si", 0.3243, 0.1587, 0.5866], ["Si", 0.4975, 0.4988, 0.5843], ["Si", 0.6581, 0.8321, 0.5857], ["Si", 0.4997, 0.0074, 0.5872], ["Si", 0.6686, 0.3337, 0.5858], ["Si", 0.831, 0.6649, 0.5859], ["Si", 0.8334, 0.1657, 0.5855], ["C", 0.1644, 0.6644, 0.5725], ["C", 0.3323, 0.9999, 0.5714], ["C", 0.1621, 0.1639, 0.5725], ["C", 0.3338, 0.5002, 0.5699], ["C", 0.4947, 0.8356, 0.5728], ["C", 0.4976, 0.3287, 0.5739], ["C", 0.6658, 0.6673, 0.5728], ["C", 0.8278, 0.9974, 0.572], ["C", 0.6682, 0.1684, 0.5729], ["C", 0.8315, 0.4998, 0.5717], ["C", 0.9981, 0.8341, 0.574], ["C", 0.9989, 0.3338, 0.5724], ["Si", 0.1664, 0.6662, 0.5318], ["Si", 0.3335, 0.0, 0.5317], ["Si", 0.1658, 0.1656, 0.5319], ["Si", 0.3336, 0.5003, 0.5308], ["Si", 0.4988, 0.834, 0.5321], ["Si", 0.4993, 0.3319, 0.5323], ["Si", 0.6667, 0.6671, 0.5319], ["Si", 0.8323, 0.9994, 0.5318], ["Si", 0.6667, 0.1668, 0.532], ["Si", 0.8328, 0.4998, 0.5316], ["Si", 0.9996, 0.8338, 0.5324], ["Si", 0.9997, 0.3336, 0.5317], ["C", 0.1667, 0.5, 0.5185], ["C", 0.3333, 0.8333, 0.5185], ["C", 0.1667, 1.0, 0.5185], ["C", 0.3333, 0.3333, 0.5185], ["C", 0.5, 0.6667, 0.5185], ["C", 0.5, 0.1667, 0.5185], ["C", 0.6667, 0.5, 0.5185], ["C", 0.8333, 0.8333, 0.5185], ["C", 0.6667, 1.0, 0.5185], ["C", 0.8333, 0.3333, 0.5185], ["C", 0.0, 0.6667, 0.5185], ["C", 0.0, 0.1667, 0.5185], ["Si", 0.1667, 0.5, 0.478], ["Si", 0.3333, 0.8333, 0.478], ["Si", 0.1667, 1.0, 0.478], ["Si", 0.3333, 0.3333, 0.478], ["Si", 0.5, 0.6667, 0.478], ["Si", 0.5, 0.1667, 0.478], ["Si", 0.6667, 0.5, 0.478], ["Si", 0.8333, 0.8333, 0.478], ["Si", 0.6667, 1.0, 0.478], ["Si", 0.8333, 0.3333, 0.478], ["Si", 0.0, 0.6667, 0.478], ["Si", 0.0, 0.1667, 0.478], ["C", 0.1667, 0.6667, 0.4645], ["C", 0.3333, 0.0, 0.4645], ["C", 0.1667, 0.1667, 0.4645], ["C", 0.3333, 0.5, 0.4645], ["C", 0.5, 0.8333, 0.4645], ["C", 0.5, 0.3333, 0.4645], ["C", 0.6667, 0.6667, 0.4645], ["C", 0.8333, 0.0, 0.4645], ["C", 0.6667, 0.1667, 0.4645], ["C", 0.8333, 0.5, 0.4645], ["C", 0.0, 0.8333, 0.4645], ["C", 0.0, 0.3333, 0.4645], ["Si", 0.1667, 0.6667, 0.4242], ["Si", 0.3333, 0.0, 0.4242], ["Si", 0.1667, 0.1667, 0.4242], ["Si", 0.3333, 0.5, 0.4242], ["Si", 0.5, 0.8333, 0.4242], ["Si", 0.5, 0.3333, 0.4242], ["Si", 0.6667, 0.6667, 0.4242], ["Si", 0.8333, 0.0, 0.4242], ["Si", 0.6667, 0.1667, 0.4242], ["Si", 0.8333, 0.5, 0.4242], ["Si", 0.0, 0.8333, 0.4242], ["Si", 0.0, 0.3333, 0.4242], ["C", 1.0, 0.5, 0.4109], ["C", 0.1667, 0.8333, 0.4109], ["C", 0.0, 0.0, 0.4109], ["C", 0.1667, 0.3333, 0.4109], ["C", 0.3333, 0.6667, 0.4109], ["C", 0.3333, 0.1667, 0.4109], ["C", 0.5, 0.5, 0.4109], ["C", 0.6667, 0.8333, 0.4109], ["C", 0.5, 1.0, 0.4109], ["C", 0.6667, 0.3333, 0.4109], ["C", 0.8333, 0.6667, 0.4109], ["C", 0.8333, 0.1667, 0.4109], ["Si", 1.0, 0.5, 0.3704], ["Si", 0.1667, 0.8333, 0.3704], ["Si", 0.0, 0.0, 0.3704], ["Si", 0.1667, 0.3333, 0.3704], ["Si", 0.3333, 0.6667, 0.3704], ["Si", 0.3333, 0.1667, 0.3704], ["Si", 0.5, 0.5, 0.3704], ["Si", 0.6667, 0.8333, 0.3704], ["Si", 0.5, 1.0, 0.3704], ["Si", 0.6667, 0.3333, 0.3704], ["Si", 0.8333, 0.6667, 0.3704], ["Si", 0.8333, 0.1667, 0.3704], ["C", 0.1667, 0.6667, 0.3569], ["C", 0.3333, 0.0, 0.3569], ["C", 0.1667, 0.1667, 0.3569], ["C", 0.3333, 0.5, 0.3569], ["C", 0.5, 0.8333, 0.3569], ["C", 0.5, 0.3333, 0.3569], ["C", 0.6667, 0.6667, 0.3569], ["C", 0.8333, 0.0, 0.3569], ["C", 0.6667, 0.1667, 0.3569], ["C", 0.8333, 0.5, 0.3569], ["C", 0.0, 0.8333, 0.3569], ["C", 0.0, 0.3333, 0.3569], ["H", 0.1667, 0.6667, 0.334], ["H", 0.3333, 0.0, 0.334], ["H", 0.1667, 0.1667, 0.334], ["H", 0.3333, 0.5, 0.334], ["H", 0.5, 0.8333, 0.334], ["H", 0.5, 0.3333, 0.334], ["H", 0.6667, 0.6667, 0.334], ["H", 0.8333, 0.0, 0.334], ["H", 0.6667, 0.1667, 0.334], ["H", 0.8333, 0.5, 0.334], ["H", 0.0, 0.8333, 0.334], ["H", 0.0, 0.3333, 0.334], ["Si", 0.9933, 0.4932, 0.9977], ["Si", 0.1544, 0.8339, 0.996], ["Si", 0.0016, 0.0058, 0.9987], ["Si", 0.1707, 0.3391, 0.9985], ["Si", 0.3325, 0.671, 0.9998], ["Si", 0.3365, 0.173, 0.0008], ["Si", 0.5021, 0.5019, 0.0029], ["Si", 0.6625, 0.8339, 0.0002], ["Si", 0.4974, 0.9992, 0.0003], ["Si", 0.6668, 0.3328, 0.0029], ["Si", 0.8325, 0.6646, 0.0026], ["Si", 0.8348, 0.1649, 0.9989], ["C", 0.1609, 0.6666, 0.0103], ["C", 0.3282, 0.9983, 0.0117], ["C", 0.168, 0.1713, 0.0131], ["C", 0.3341, 0.5043, 0.013], ["C", 0.4977, 0.834, 0.0144], ["C", 0.501, 0.3353, 0.0157], ["C", 0.6667, 0.6698, 0.0139], ["C", 0.8319, 0.999, 0.0126], ["C", 0.6675, 0.1647, 0.013], ["C", 0.8341, 0.4982, 0.0146], ["C", 0.997, 0.8364, 0.0135], ["C", 0.0005, 0.3324, 0.0123], ["Si", 0.1652, 0.667, 0.0525], ["Si", 0.3314, 0.9987, 0.053], ["Si", 0.1666, 0.1675, 0.0535], ["Si", 0.3328, 0.5004, 0.0538], ["Si", 0.4995, 0.8334, 0.0542], ["Si", 0.4997, 0.3333, 0.055], ["Si", 0.6669, 0.6678, 0.0544], ["Si", 0.8333, 0.9998, 0.0535], ["Si", 0.6671, 0.1659, 0.0538], ["Si", 0.8343, 0.4996, 0.0544], ["Si", 0.0004, 0.8347, 0.0536], ["Si", 0.0001, 0.3331, 0.0532], ["C", 0.1667, 0.5, 0.0671], ["C", 0.3333, 0.8333, 0.0671], ["C", 0.1667, 1.0, 0.0671], ["C", 0.3333, 0.3333, 0.0671], ["C", 0.5, 0.6667, 0.0671], ["C", 0.5, 0.1667, 0.0671], ["C", 0.6667, 0.5, 0.0671], ["C", 0.8333, 0.8333, 0.0671], ["C", 0.6667, 1.0, 0.0671], ["C", 0.8333, 0.3333, 0.0671], ["C", 0.0, 0.6667, 0.0671], ["C", 0.0, 0.1667, 0.0671], ["Si", 0.1667, 0.5, 0.1076], ["Si", 0.3333, 0.8333, 0.1076], ["Si", 0.1667, 1.0, 0.1076], ["Si", 0.3333, 0.3333, 0.1076], ["Si", 0.5, 0.6667, 0.1076], ["Si", 0.5, 0.1667, 0.1076], ["Si", 0.6667, 0.5, 0.1076], ["Si", 0.8333, 0.8333, 0.1076], ["Si", 0.6667, 1.0, 0.1076], ["Si", 0.8333, 0.3333, 0.1076], ["Si", 0.0, 0.6667, 0.1076], ["Si", 0.0, 0.1667, 0.1076], ["C", 0.1667, 0.6667, 0.1211], ["C", 0.3333, 0.0, 0.1211], ["C", 0.1667, 0.1667, 0.1211], ["C", 0.3333, 0.5, 0.1211], ["C", 0.5, 0.8333, 0.1211], ["C", 0.5, 0.3333, 0.1211], ["C", 0.6667, 0.6667, 0.1211], ["C", 0.8333, 0.0, 0.1211], ["C", 0.6667, 0.1667, 0.1211], ["C", 0.8333, 0.5, 0.1211], ["C", 0.0, 0.8333, 0.1211], ["C", 0.0, 0.3333, 0.1211], ["Si", 0.1667, 0.6667, 0.1614], ["Si", 0.3333, 0.0, 0.1614], ["Si", 0.1667, 0.1667, 0.1614], ["Si", 0.3333, 0.5, 0.1614], ["Si", 0.5, 0.8333, 0.1614], ["Si", 0.5, 0.3333, 0.1614], ["Si", 0.6667, 0.6667, 0.1614], ["Si", 0.8333, 0.0, 0.1614], ["Si", 0.6667, 0.1667, 0.1614], ["Si", 0.8333, 0.5, 0.1614], ["Si", 0.0, 0.8333, 0.1614], ["Si", 0.0, 0.3333, 0.1614], ["C", 1.0, 0.5, 0.1748], ["C", 0.1667, 0.8333, 0.1748], ["C", 0.0, 0.0, 0.1748], ["C", 0.1667, 0.3333, 0.1748], ["C", 0.3333, 0.6667, 0.1748], ["C", 0.3333, 0.1667, 0.1748], ["C", 0.5, 0.5, 0.1748], ["C", 0.6667, 0.8333, 0.1748], ["C", 0.5, 1.0, 0.1748], ["C", 0.6667, 0.3333, 0.1748], ["C", 0.8333, 0.6667, 0.1748], ["C", 0.8333, 0.1667, 0.1748], ["Si", 1.0, 0.5, 0.2152], ["Si", 0.1667, 0.8333, 0.2152], ["Si", 0.0, 0.0, 0.2152], ["Si", 0.1667, 0.3333, 0.2152], ["Si", 0.3333, 0.6667, 0.2152], ["Si", 0.3333, 0.1667, 0.2152], ["Si", 0.5, 0.5, 0.2152], ["Si", 0.6667, 0.8333, 0.2152], ["Si", 0.5, 1.0, 0.2152], ["Si", 0.6667, 0.3333, 0.2152], ["Si", 0.8333, 0.6667, 0.2152], ["Si", 0.8333, 0.1667, 0.2152], ["C", 0.1667, 0.6667, 0.2287], ["C", 0.3333, 0.0, 0.2287], ["C", 0.1667, 0.1667, 0.2287], ["C", 0.3333, 0.5, 0.2287], ["C", 0.5, 0.8333, 0.2287], ["C", 0.5, 0.3333, 0.2287], ["C", 0.6667, 0.6667, 0.2287], ["C", 0.8333, 0.0, 0.2287], ["C", 0.6667, 0.1667, 0.2287], ["C", 0.8333, 0.5, 0.2287], ["C", 0.0, 0.8333, 0.2287], ["C", 0.0, 0.3333, 0.2287], ["H", 0.1667, 0.6667, 0.2516], ["H", 0.3333, 0.0, 0.2516], ["H", 0.1667, 0.1667, 0.2516], ["H", 0.3333, 0.5, 0.2516], ["H", 0.5, 0.8333, 0.2516], ["H", 0.5, 0.3333, 0.2516], ["H", 0.6667, 0.6667, 0.2516], ["H", 0.8333, 0.0, 0.2516], ["H", 0.6667, 0.1667, 0.2516], ["H", 0.8333, 0.5, 0.2516], ["H", 0.0, 0.8333, 0.2516], ["H", 0.0, 0.3333, 0.2516], ["Si", 0.3724, 0.8705, 0.6873], ["Si", 0.9481, 0.4677, 0.9279], ["O", 0.1121, 0.3626, 0.8682], ["N", 0.1219, 0.3053, 0.7239], ["O", 0.479, 0.4957, 0.6189], ["O", 0.5849, 0.7902, 0.8691], ["O", 0.2598, 0.31, 0.9077], ["N", 0.4922, 0.037, 0.6234], ["O", 0.1791, 0.358, 0.9634], ["O", 0.3356, 0.2537, 0.7129], ["N", 0.3565, 0.1953, 0.9644], ["Si", 0.4963, 0.839, 0.9508], ["O", 0.2146, 0.6982, 0.8137], ["Si", 0.1447, 0.5187, 0.8799], ["N", 0.8415, 0.5033, 0.6719], ["O", 0.4991, 0.9793, 0.9654], ["Si", 0.5161, 0.3397, 0.9551], ["O", 0.6353, 0.8263, 0.6199], ["O", 0.298, 0.124, 0.6213], ["O", 0.9747, 0.6296, 0.9218], ["O", 0.9904, 0.7404, 0.8349], ["N", 0.4684, 0.6044, 0.9174], ["Si", 0.8737, 0.3773, 0.6894], ["O", 0.6046, 0.7019, 0.6696], ["O", 0.3535, 0.6898, 0.9642], ["Si", 0.5864, 0.7347, 0.8365], ["O", 0.494, 0.86, 0.9167], ["Ga", 0.6481, 0.3243, 0.8973], ["Si", 0.6941, 0.195, 0.7214], ["O", 0.31, 0.6496, 0.879], ["Si", 0.1717, 0.1766, 0.7265], ["Si", 0.0479, 0.4139, 0.7282], ["Si", 0.8841, 0.7752, 0.8152], ["O", 0.1903, 0.8437, 0.6196], ["O", 0.4161, 0.5952, 0.7157], ["Si", 0.4669, 0.7274, 0.8946], ["O", 0.795, 0.5538, 0.7285], ["O", 0.5926, 0.8174, 0.7497], ["Ga", 0.1555, 0.3489, 0.6833], ["Si", 0.9477, 0.7333, 0.9427], ["N", 0.5848, 0.4869, 0.6929], ["N", 0.4796, 0.2779, 0.875], ["O", 0.9417, 0.5012, 0.8091], ["O", 0.516, 0.4906, 0.9675], ["O", 0.0535, 0.4533, 0.6905], ["O", 0.4712, 0.8395, 0.6651], ["Ga", 0.4807, 0.6155, 0.7524], ["O", 0.2778, 0.066, 0.9107], ["O", 0.3291, 0.633, 0.6196], ["O", 0.6985, 0.3518, 0.6227], ["O", 0.0562, 0.573, 0.8612], ["Si", 0.9866, 0.8683, 0.7168], ["N", 0.3314, 0.4673, 0.6667], ["Ga", 0.1955, 0.0358, 0.9461], ["O", 0.4835, 0.2213, 0.6693], ["Si", 0.5209, 0.9164, 0.7452], ["Si", 0.7812, 0.4756, 0.8028], ["O", 0.653, 0.0879, 0.7489], ["O", 0.7108, 0.379, 0.7744], ["O", 0.1628, 0.1098, 0.7584], ["Si", 0.9492, 0.1197, 0.9436], ["O", 0.1727, 0.1532, 0.8681], ["O", 0.023, 0.2021, 0.663], ["O", 0.5062, 0.5582, 0.837], ["Si", 0.4802, 0.5662, 0.6875], ["O", 0.7972, 0.6329, 0.795], ["O", 0.0856, 0.034, 0.7048], ["N", 0.1183, 0.8407, 0.9597], ["O", 0.8271, 0.6402, 0.6213], ["N", 0.0964, 0.8318, 0.7418], ["N", 0.8639, 0.3403, 0.7261], ["N", 0.7285, 0.2077, 0.6834], ["O", 0.6512, 0.3293, 0.9682], ["O", 0.6369, 0.8281, 0.9644], ["O", 0.2414, 0.7491, 0.7061], ["O", 0.7698, 0.9778, 0.6623], ["Si", 0.6163, 0.8399, 0.654], ["O", 0.1144, 0.567, 0.7453], ["Si", 0.3108, 0.1971, 0.8899], ["O", 0.9701, 0.0081, 0.6216], ["O", 0.4986, 0.7877, 0.8151], ["Si", 0.3525, 0.7197, 0.7938], ["Ga", 0.288, 0.4667, 0.9332], ["O", 0.9039, 0.8916, 0.7441], ["Si", 0.1992, 0.7464, 0.7403], ["N", 0.8123, 0.3418, 0.9092], ["Ga", 0.6122, 0.1802, 0.6506], ["Si", 0.099, 0.2294, 0.8876], ["Si", 0.0573, 0.6328, 0.8293], ["Si", 0.8428, 0.5093, 0.6355], ["O", 0.0019, 0.914, 0.7971], ["O", 0.8286, 0.6446, 0.9682], ["N", 0.0174, 0.0325, 0.9619], ["Si", 0.3191, 0.9912, 0.6348], ["O", 0.9798, 0.5038, 0.621], ["O", 0.8291, 0.7606, 0.9242], ["N", 0.9637, 0.1448, 0.9097], ["O", 0.9721, 0.4684, 0.9631], ["O", 0.837, 0.1615, 0.6205], ["Si", 0.0479, 0.937, 0.7642], ["Ga", 0.6406, 0.6245, 0.9311], ["Si", 0.6593, 0.4381, 0.7479], ["O", 0.4865, 0.9666, 0.7126], ["O", 0.5451, 0.4849, 0.7561], ["Si", 0.3324, 0.4885, 0.6318], ["O", 0.8452, 0.1551, 0.9636], ["N", 0.3537, 0.8264, 0.7633], ["Si", 0.7714, 0.5825, 0.6951], ["O", 0.5779, 0.4156, 0.9243], ["O", 0.3459, 0.5776, 0.7803], ["O", 0.1878, 0.3507, 0.618], ["O", 0.113, 0.4891, 0.9152], ["O", 0.8803, 0.7574, 0.6925], ["Ga", 0.5356, 0.4148, 0.8466], ["O", 0.7606, 0.8026, 0.8293], ["Si", 0.4877, 0.303, 0.6977], ["O", 0.6802, 0.4038, 0.83], ["O", 0.5872, 0.2818, 0.7252], ["O", 0.3013, 0.9474, 0.6684], ["Si", 0.906, 0.0881, 0.6426]]}, "structure_after_r2scan": {"lattice_angstrom": [[9.228, 5.328, 0.0], [-9.228, 5.328, 0.0], [0.0, 0.0, 46.796]], "sites_fractional": [["Si", 0.9984, 0.4996, 0.5855], ["Si", 0.1688, 0.8332, 0.5851], ["Si", 0.9938, 0.0004, 0.5868], ["Si", 0.1686, 0.3346, 0.5837], ["Si", 0.3321, 0.6627, 0.5852], ["Si", 0.3252, 0.1588, 0.5867], ["Si", 0.4983, 0.4986, 0.5843], ["Si", 0.6594, 0.8318, 0.5857], ["Si", 0.5004, 0.0066, 0.5871], ["Si", 0.6692, 0.3335, 0.5858], ["Si", 0.8317, 0.6643, 0.586], ["Si", 0.834, 0.165, 0.5856], ["C", 0.1652, 0.6645, 0.5726], ["C", 0.3328, 0.9997, 0.5713], ["C", 0.163, 0.1641, 0.5725], ["C", 0.3342, 0.4998, 0.5699], ["C", 0.4957, 0.835, 0.5729], ["C", 0.4983, 0.3288, 0.574], ["C", 0.6667, 0.6671, 0.5729], ["C", 0.8286, 0.9971, 0.572], ["C", 0.6691, 0.1682, 0.5729], ["C", 0.8321, 0.4995, 0.5716], ["C", 0.9988, 0.8337, 0.574], ["C", 0.9994, 0.3333, 0.5725], ["Si", 0.1666, 0.6662, 0.532], ["Si", 0.3335, 0.9999, 0.5317], ["Si", 0.166, 0.1656, 0.532], ["Si", 0.3336, 0.5002, 0.5309], ["Si", 0.4988, 0.8339, 0.5322], ["Si", 0.4994, 0.3317, 0.5324], ["Si", 0.6669, 0.6671, 0.5321], ["Si", 0.8323, 0.9993, 0.5319], ["Si", 0.6669, 0.1667, 0.5321], ["Si", 0.8329, 0.4997, 0.5316], ["Si", 0.9996, 0.8337, 0.5325], ["Si", 0.9997, 0.3334, 0.5319], ["C", 0.1667, 0.5, 0.5185], ["C", 0.3333, 0.8333, 0.5185], ["C", 0.1667, 1.0, 0.5185], ["C", 0.3333, 0.3333, 0.5185], ["C", 0.5, 0.6667, 0.5185], ["C", 0.5, 0.1667, 0.5185], ["C", 0.6667, 0.5, 0.5185], ["C", 0.8333, 0.8333, 0.5185], ["C", 0.6667, 1.0, 0.5185], ["C", 0.8333, 0.3333, 0.5185], ["C", 0.0, 0.6667, 0.5185], ["C", 0.0, 0.1667, 0.5185], ["Si", 0.1667, 0.5, 0.478], ["Si", 0.3333, 0.8333, 0.478], ["Si", 0.1667, 1.0, 0.478], ["Si", 0.3333, 0.3333, 0.478], ["Si", 0.5, 0.6667, 0.478], ["Si", 0.5, 0.1667, 0.478], ["Si", 0.6667, 0.5, 0.478], ["Si", 0.8333, 0.8333, 0.478], ["Si", 0.6667, 1.0, 0.478], ["Si", 0.8333, 0.3333, 0.478], ["Si", 0.0, 0.6667, 0.478], ["Si", 0.0, 0.1667, 0.478], ["C", 0.1667, 0.6667, 0.4645], ["C", 0.3333, 0.0, 0.4645], ["C", 0.1667, 0.1667, 0.4645], ["C", 0.3333, 0.5, 0.4645], ["C", 0.5, 0.8333, 0.4645], ["C", 0.5, 0.3333, 0.4645], ["C", 0.6667, 0.6667, 0.4645], ["C", 0.8333, 0.0, 0.4645], ["C", 0.6667, 0.1667, 0.4645], ["C", 0.8333, 0.5, 0.4645], ["C", 0.0, 0.8333, 0.4645], ["C", 0.0, 0.3333, 0.4645], ["Si", 0.1667, 0.6667, 0.4242], ["Si", 0.3333, 0.0, 0.4242], ["Si", 0.1667, 0.1667, 0.4242], ["Si", 0.3333, 0.5, 0.4242], ["Si", 0.5, 0.8333, 0.4242], ["Si", 0.5, 0.3333, 0.4242], ["Si", 0.6667, 0.6667, 0.4242], ["Si", 0.8333, 0.0, 0.4242], ["Si", 0.6667, 0.1667, 0.4242], ["Si", 0.8333, 0.5, 0.4242], ["Si", 0.0, 0.8333, 0.4242], ["Si", 0.0, 0.3333, 0.4242], ["C", 1.0, 0.5, 0.4109], ["C", 0.1667, 0.8333, 0.4109], ["C", 0.0, 0.0, 0.4109], ["C", 0.1667, 0.3333, 0.4109], ["C", 0.3333, 0.6667, 0.4109], ["C", 0.3333, 0.1667, 0.4109], ["C", 0.5, 0.5, 0.4109], ["C", 0.6667, 0.8333, 0.4109], ["C", 0.5, 1.0, 0.4109], ["C", 0.6667, 0.3333, 0.4109], ["C", 0.8333, 0.6667, 0.4109], ["C", 0.8333, 0.1667, 0.4109], ["Si", 1.0, 0.5, 0.3704], ["Si", 0.1667, 0.8333, 0.3704], ["Si", 0.0, 0.0, 0.3704], ["Si", 0.1667, 0.3333, 0.3704], ["Si", 0.3333, 0.6667, 0.3704], ["Si", 0.3333, 0.1667, 0.3704], ["Si", 0.5, 0.5, 0.3704], ["Si", 0.6667, 0.8333, 0.3704], ["Si", 0.5, 1.0, 0.3704], ["Si", 0.6667, 0.3333, 0.3704], ["Si", 0.8333, 0.6667, 0.3704], ["Si", 0.8333, 0.1667, 0.3704], ["C", 0.1667, 0.6667, 0.3569], ["C", 0.3333, 0.0, 0.3569], ["C", 0.1667, 0.1667, 0.3569], ["C", 0.3333, 0.5, 0.3569], ["C", 0.5, 0.8333, 0.3569], ["C", 0.5, 0.3333, 0.3569], ["C", 0.6667, 0.6667, 0.3569], ["C", 0.8333, 0.0, 0.3569], ["C", 0.6667, 0.1667, 0.3569], ["C", 0.8333, 0.5, 0.3569], ["C", 0.0, 0.8333, 0.3569], ["C", 0.0, 0.3333, 0.3569], ["H", 0.1667, 0.6667, 0.334], ["H", 0.3333, 0.0, 0.334], ["H", 0.1667, 0.1667, 0.334], ["H", 0.3333, 0.5, 0.334], ["H", 0.5, 0.8333, 0.334], ["H", 0.5, 0.3333, 0.334], ["H", 0.6667, 0.6667, 0.334], ["H", 0.8333, 0.0, 0.334], ["H", 0.6667, 0.1667, 0.334], ["H", 0.8333, 0.5, 0.334], ["H", 0.0, 0.8333, 0.334], ["H", 0.0, 0.3333, 0.334], ["Si", 0.9957, 0.4936, 0.9977], ["Si", 0.1567, 0.834, 0.9961], ["Si", 0.0034, 0.0057, 0.9986], ["Si", 0.1724, 0.3389, 0.9984], ["Si", 0.3346, 0.6706, 0.9998], ["Si", 0.3386, 0.1727, 0.0007], ["Si", 0.5035, 0.5015, 0.0028], ["Si", 0.6645, 0.834, 0.0003], ["Si", 0.4988, 0.9986, 0.0003], ["Si", 0.6685, 0.3328, 0.0028], ["Si", 0.8342, 0.6644, 0.0023], ["Si", 0.8367, 0.1651, 0.9989], ["C", 0.1632, 0.6665, 0.0103], ["C", 0.3303, 0.9984, 0.0118], ["C", 0.1699, 0.171, 0.0131], ["C", 0.3359, 0.5041, 0.013], ["C", 0.4994, 0.8337, 0.0145], ["C", 0.5027, 0.3353, 0.0158], ["C", 0.6683, 0.6694, 0.0137], ["C", 0.8335, 0.9991, 0.0127], ["C", 0.6689, 0.1646, 0.0129], ["C", 0.8358, 0.4983, 0.0145], ["C", 0.9983, 0.8359, 0.0134], ["C", 0.0021, 0.3327, 0.0123], ["Si", 0.1655, 0.6668, 0.0525], ["Si", 0.3317, 0.9986, 0.053], ["Si", 0.1669, 0.1675, 0.0534], ["Si", 0.3331, 0.5004, 0.0537], ["Si", 0.4997, 0.8333, 0.0542], ["Si", 0.4999, 0.3333, 0.0549], ["Si", 0.6671, 0.6678, 0.0542], ["Si", 0.8335, 0.9996, 0.0534], ["Si", 0.6674, 0.1658, 0.0536], ["Si", 0.8344, 0.4995, 0.0542], ["Si", 0.0002, 0.8344, 0.0535], ["Si", 0.0003, 0.333, 0.0531], ["C", 0.1667, 0.5, 0.0671], ["C", 0.3333, 0.8333, 0.0671], ["C", 0.1667, 1.0, 0.0671], ["C", 0.3333, 0.3333, 0.0671], ["C", 0.5, 0.6667, 0.0671], ["C", 0.5, 0.1667, 0.0671], ["C", 0.6667, 0.5, 0.0671], ["C", 0.8333, 0.8333, 0.0671], ["C", 0.6667, 1.0, 0.0671], ["C", 0.8333, 0.3333, 0.0671], ["C", 0.0, 0.6667, 0.0671], ["C", 0.0, 0.1667, 0.0671], ["Si", 0.1667, 0.5, 0.1076], ["Si", 0.3333, 0.8333, 0.1076], ["Si", 0.1667, 1.0, 0.1076], ["Si", 0.3333, 0.3333, 0.1076], ["Si", 0.5, 0.6667, 0.1076], ["Si", 0.5, 0.1667, 0.1076], ["Si", 0.6667, 0.5, 0.1076], ["Si", 0.8333, 0.8333, 0.1076], ["Si", 0.6667, 1.0, 0.1076], ["Si", 0.8333, 0.3333, 0.1076], ["Si", 0.0, 0.6667, 0.1076], ["Si", 0.0, 0.1667, 0.1076], ["C", 0.1667, 0.6667, 0.1211], ["C", 0.3333, 0.0, 0.1211], ["C", 0.1667, 0.1667, 0.1211], ["C", 0.3333, 0.5, 0.1211], ["C", 0.5, 0.8333, 0.1211], ["C", 0.5, 0.3333, 0.1211], ["C", 0.6667, 0.6667, 0.1211], ["C", 0.8333, 0.0, 0.1211], ["C", 0.6667, 0.1667, 0.1211], ["C", 0.8333, 0.5, 0.1211], ["C", 0.0, 0.8333, 0.1211], ["C", 0.0, 0.3333, 0.1211], ["Si", 0.1667, 0.6667, 0.1614], ["Si", 0.3333, 0.0, 0.1614], ["Si", 0.1667, 0.1667, 0.1614], ["Si", 0.3333, 0.5, 0.1614], ["Si", 0.5, 0.8333, 0.1614], ["Si", 0.5, 0.3333, 0.1614], ["Si", 0.6667, 0.6667, 0.1614], ["Si", 0.8333, 0.0, 0.1614], ["Si", 0.6667, 0.1667, 0.1614], ["Si", 0.8333, 0.5, 0.1614], ["Si", 0.0, 0.8333, 0.1614], ["Si", 0.0, 0.3333, 0.1614], ["C", 1.0, 0.5, 0.1748], ["C", 0.1667, 0.8333, 0.1748], ["C", 0.0, 0.0, 0.1748], ["C", 0.1667, 0.3333, 0.1748], ["C", 0.3333, 0.6667, 0.1748], ["C", 0.3333, 0.1667, 0.1748], ["C", 0.5, 0.5, 0.1748], ["C", 0.6667, 0.8333, 0.1748], ["C", 0.5, 1.0, 0.1748], ["C", 0.6667, 0.3333, 0.1748], ["C", 0.8333, 0.6667, 0.1748], ["C", 0.8333, 0.1667, 0.1748], ["Si", 1.0, 0.5, 0.2152], ["Si", 0.1667, 0.8333, 0.2152], ["Si", 0.0, 0.0, 0.2152], ["Si", 0.1667, 0.3333, 0.2152], ["Si", 0.3333, 0.6667, 0.2152], ["Si", 0.3333, 0.1667, 0.2152], ["Si", 0.5, 0.5, 0.2152], ["Si", 0.6667, 0.8333, 0.2152], ["Si", 0.5, 1.0, 0.2152], ["Si", 0.6667, 0.3333, 0.2152], ["Si", 0.8333, 0.6667, 0.2152], ["Si", 0.8333, 0.1667, 0.2152], ["C", 0.1667, 0.6667, 0.2287], ["C", 0.3333, 0.0, 0.2287], ["C", 0.1667, 0.1667, 0.2287], ["C", 0.3333, 0.5, 0.2287], ["C", 0.5, 0.8333, 0.2287], ["C", 0.5, 0.3333, 0.2287], ["C", 0.6667, 0.6667, 0.2287], ["C", 0.8333, 0.0, 0.2287], ["C", 0.6667, 0.1667, 0.2287], ["C", 0.8333, 0.5, 0.2287], ["C", 0.0, 0.8333, 0.2287], ["C", 0.0, 0.3333, 0.2287], ["H", 0.1667, 0.6667, 0.2516], ["H", 0.3333, 0.0, 0.2516], ["H", 0.1667, 0.1667, 0.2516], ["H", 0.3333, 0.5, 0.2516], ["H", 0.5, 0.8333, 0.2516], ["H", 0.5, 0.3333, 0.2516], ["H", 0.6667, 0.6667, 0.2516], ["H", 0.8333, 0.0, 0.2516], ["H", 0.6667, 0.1667, 0.2516], ["H", 0.8333, 0.5, 0.2516], ["H", 0.0, 0.8333, 0.2516], ["H", 0.0, 0.3333, 0.2516], ["Si", 0.3788, 0.8729, 0.6873], ["Si", 0.9551, 0.4695, 0.9279], ["O", 0.1222, 0.3653, 0.8685], ["N", 0.128, 0.3051, 0.7237], ["O", 0.4804, 0.4964, 0.6188], ["O", 0.5942, 0.7909, 0.869], ["O", 0.2685, 0.3112, 0.908], ["N", 0.4931, 0.0374, 0.6232], ["O", 0.1829, 0.3587, 0.9634], ["O", 0.3413, 0.2533, 0.7127], ["N", 0.3601, 0.1953, 0.9643], ["Si", 0.4999, 0.8383, 0.9508], ["O", 0.2239, 0.6983, 0.8136], ["Si", 0.1534, 0.5207, 0.8801], ["N", 0.8453, 0.5018, 0.6717], ["O", 0.4996, 0.977, 0.9654], ["Si", 0.5188, 0.3404, 0.9549], ["O", 0.6383, 0.8266, 0.62], ["O", 0.2992, 0.1238, 0.6214], ["O", 0.9817, 0.6314, 0.9218], ["O", 0.9992, 0.7396, 0.8347], ["N", 0.477, 0.6068, 0.9175], ["Si", 0.8791, 0.3761, 0.6891], ["O", 0.6076, 0.7004, 0.6695], ["O", 0.3572, 0.6892, 0.9641], ["Si", 0.5957, 0.735, 0.8363], ["O", 0.4997, 0.8597, 0.9167], ["Ga", 0.6571, 0.3267, 0.8971], ["Si", 0.6996, 0.193, 0.721], ["O", 0.3189, 0.6512, 0.8788], ["Si", 0.1779, 0.1769, 0.7265], ["Si", 0.0533, 0.4137, 0.728], ["Si", 0.8944, 0.7757, 0.8149], ["O", 0.1921, 0.8442, 0.6198], ["O", 0.4192, 0.5899, 0.7158], ["Si", 0.4754, 0.7287, 0.8944], ["O", 0.8013, 0.5517, 0.7284], ["O", 0.5987, 0.816, 0.7485], ["Ga", 0.1605, 0.3477, 0.6832], ["Si", 0.9534, 0.7347, 0.9426], ["N", 0.5904, 0.486, 0.693], ["N", 0.4877, 0.2779, 0.8748], ["O", 0.9516, 0.5009, 0.8089], ["O", 0.5167, 0.4894, 0.9673], ["O", 0.0594, 0.4541, 0.6904], ["O", 0.4789, 0.8433, 0.6653], ["Ga", 0.4873, 0.614, 0.7522], ["O", 0.2847, 0.0674, 0.9108], ["O", 0.3301, 0.6333, 0.6198], ["O", 0.7004, 0.3516, 0.6225], ["O", 0.065, 0.5737, 0.8611], ["Si", 0.9937, 0.8681, 0.7168], ["N", 0.3356, 0.4669, 0.6666], ["Ga", 0.2, 0.0376, 0.9459], ["O", 0.4886, 0.2197, 0.6695], ["Si", 0.528, 0.9163, 0.7448], ["Si", 0.792, 0.4774, 0.8025], ["O", 0.6601, 0.0869, 0.7487], ["O", 0.7186, 0.3785, 0.7745], ["O", 0.1706, 0.1106, 0.7583], ["Si", 0.954, 0.1215, 0.9436], ["O", 0.1803, 0.1545, 0.8682], ["O", 0.0259, 0.2032, 0.6629], ["O", 0.5157, 0.5589, 0.8371], ["Si", 0.4842, 0.564, 0.6874], ["O", 0.8104, 0.6352, 0.7942], ["O", 0.0913, 0.0339, 0.7047], ["N", 0.1216, 0.8432, 0.9598], ["O", 0.8283, 0.6392, 0.6213], ["N", 0.1043, 0.8323, 0.7416], ["N", 0.8695, 0.3386, 0.7258], ["N", 0.7336, 0.2066, 0.6831], ["O", 0.6535, 0.3306, 0.9683], ["O", 0.6401, 0.8291, 0.9646], ["O", 0.2508, 0.7494, 0.7062], ["O", 0.7761, 0.9756, 0.6626], ["Si", 0.622, 0.8398, 0.6541], ["O", 0.1206, 0.5669, 0.7451], ["Si", 0.3193, 0.1981, 0.8897], ["O", 0.9736, 0.0089, 0.6215], ["O", 0.508, 0.7879, 0.815], ["Si", 0.3615, 0.7197, 0.7937], ["Ga", 0.2969, 0.4684, 0.9336], ["O", 0.912, 0.8917, 0.7444], ["Si", 0.2068, 0.7461, 0.7402], ["N", 0.8202, 0.3428, 0.909], ["Ga", 0.6159, 0.1784, 0.6505], ["Si", 0.1085, 0.232, 0.8879], ["Si", 0.0668, 0.6326, 0.8292], ["Si", 0.8448, 0.5086, 0.6353], ["O", 0.0137, 0.9155, 0.7971], ["O", 0.8321, 0.6455, 0.9679], ["N", 0.0214, 0.0339, 0.9618], ["Si", 0.3211, 0.9916, 0.6349], ["O", 0.9815, 0.5032, 0.6208], ["O", 0.8372, 0.763, 0.9237], ["N", 0.9727, 0.1476, 0.9099], ["O", 0.9769, 0.4701, 0.9631], ["O", 0.8378, 0.1596, 0.6208], ["Si", 0.0568, 0.9378, 0.7642], ["Ga", 0.6491, 0.625, 0.9303], ["Si", 0.6659, 0.4361, 0.7479], ["O", 0.4923, 0.9702, 0.7126], ["O", 0.5529, 0.4841, 0.7563], ["Si", 0.3343, 0.4893, 0.6317], ["O", 0.8491, 0.1557, 0.9636], ["N", 0.3618, 0.8255, 0.7631], ["Si", 0.777, 0.5817, 0.6952], ["O", 0.5836, 0.4155, 0.9241], ["O", 0.3539, 0.5771, 0.7803], ["O", 0.1897, 0.3516, 0.6181], ["O", 0.1211, 0.4931, 0.9153], ["O", 0.8868, 0.7567, 0.6927], ["Ga", 0.5434, 0.4139, 0.8463], ["O", 0.7699, 0.8019, 0.829], ["Si", 0.4936, 0.3023, 0.6978], ["O", 0.6927, 0.4107, 0.8302], ["O", 0.5925, 0.2803, 0.7252], ["O", 0.3048, 0.947, 0.6685], ["Si", 0.9097, 0.0881, 0.6425]]}, "definitions": "The barrier for holes is the channel's valence edge less the insulator's, and that for electrons is the insulator's conduction edge less the channel's. By our own rule, the glass's valence edge passes over one filled level for every 20 anions, which in oxides usually puts it 0.2 to 0.7 eV under the highest, and with nitrogen can put it further. Its conduction edge passes over up to as many empty levels that are spread over fewer than ten atoms.", "run_times": ["r²SCAN and HSE06 on the channel's crystal (8 atoms): 8 s on 16 vCPUs (Intel Xeon).", "melt, quench and vibrations of the glass with PET-MAD, 6 runs (120 atoms): 1,147 to 1,505 s each on 4 vCPUs (Intel Xeon).", "r²SCAN relaxation of the glass in the DFT code, 6 runs (120 atoms): 167 to 395 s each on 16 vCPUs (AMD EPYC).", "levels of the glass in the DFT code, once with HSE06 and twice with dielectric-dependent PBE0, 6 runs (120 atoms): 233 to 493 s each on 16 vCPUs (AMD EPYC, Intel Xeon).", "melt and quench of the insulator on the channel with PET-MAD, 10 runs (288 atoms): 742 to 2,166 s each on 16 vCPUs (AMD EPYC, Intel Xeon).", "r²SCAN relaxation of the stack in the DFT code, 10 runs (384 atoms): 125 to 421 s each on 16 vCPUs (AMD EPYC, Intel Xeon)."]}